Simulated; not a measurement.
{"formula": "Rb2Cu2MnTe4", "space_group": "C2/m", "property": "band gap", "method": {"name": "HSE06, without phonons or spin–orbit coupling", "program": "dft", "known_error": "In our tests HSE06 left no gap in two magnets that are measured to have one of about 1 eV or more."}, "notes": ["The calculation keeps the crystal's symmetry, so it could miss a gap that needs orbitals or charges to order, or atoms to pair.", "The remaining notes are on the crystal's structure and ground state.", "r²SCAN+rVV10 can give a metal moments that are too large, or that the real one lacks, and can choose the wrong order."], "caution": "The crystal's structure or ground state is in some doubt; see the notes after the results.", "structure": {"cell": {"a": 13.673, "b": 4.022, "c": 10.617, "beta": 113.92}, "sites": [["Rb", "4i", 0.3288, 0, 0.3332], ["Cu", "4i", 0.4608, 0, 0.811], ["Mn", "2a", 0, 0, 0], ["Te", "4i", 0.0653, 0, 0.344], ["Te", "4i", 0.3543, 0, 0.9703]], "relaxed_in": "r²SCAN+rVV10", "starting_structure": "a calculated one from the Alexandria database"}, "values": {"band_gap_eV": 0.0}, "ground_state": {"method": "r²SCAN+rVV10", "program": "dft", "energy_above_hull_meV_per_atom": 46, "band_gap_eV": 0.0, "band_gap_with_spin_orbit_eV": 0.0, "magnetic_order": "ferromagnetic", "kind_of_order_is_decided_in_this_method": false}, "notes_on_the_results": {"notes": ["Neither spin has a gap at the Fermi level in HSE06.", "The remaining notes are on the crystal's structure and ground state.", "The magnetic order is undecided, since the lowest states are too close to rank with confidence."]}, "run_times": {"this_property": ["HSE06 single point with band energies, 2 runs (9 atoms, 54 k-points, bands at 8 k-points, spin-polarised): 60 to 83 s each on 16 vCPUs (Intel Xeon).", "PBEsol+U single point, 2 runs (9 atoms, 15 k-points, spin-polarised): 7 to 9 s each on 4 vCPUs (Intel Xeon).", "PBEsol+U search for the lowest filling of the orbitals (9 atoms, 15 k-points, spin-polarised, light settings): 7 s on 4 vCPUs (Intel Xeon).", "Together these used 40 vCPU-minutes."]}}